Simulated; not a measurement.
{"formula": "Y2Cu2Ga3", "space_group": "Cmcm", "property": "electric field gradients and quadrupole couplings", "method": {"name": "r²SCAN", "program": "dft", "known_error": "In our tests on 74 crystals, 83 quadrupole couplings of various elements lay typically 10% from the measured ones, and within 25% four times in five, though small ones can be far off."}, "notes": ["The gradients are for atoms at rest. Vzz is the tensor's principal value of largest size. A coupling is the size of eQVzz/h, for the isotope's tabulated quadrupole moment Q (Stone, IAEA, INDC(NDS)-0833, 2021). A site's number counts its element's sites in the structure's order."], "caution": "Some of these results are doubtful; see the notes after them.", "structure": {"cell": {"a": 4.2, "b": 18.048, "c": 6.865}, "sites": [["Y", "4c", 0, 0.0537, 0.25], ["Y", "4c", 0, 0.8401, 0.25], ["Cu", "8f", 0, 0.3104, 0.5646], ["Ga", "4c", 0, 0.2238, 0.25], ["Ga", "8f", 0, 0.4378, 0.0704]], "relaxed_in": "r²SCAN", "starting_structure": "a calculated one from the Alexandria database"}, "values": {"sites": {"Y1": {"Vzz_1e21_V_per_m2": -3.02, "asymmetry": 0.31}, "Y2": {"Vzz_1e21_V_per_m2": 4.98, "asymmetry": 0.23}, "Cu": {"Vzz_1e21_V_per_m2": -2.78, "asymmetry": 0.13, "Vzz_axis": "at 41° to its shortest bond (to Ga)", "isotope": "63Cu", "quadrupole_coupling_size_MHz": 14.8, "highest_NQR_line_MHz": 7.43}, "Ga1": {"Vzz_1e21_V_per_m2": -6.39, "asymmetry": 0.12, "isotope": "69Ga", "quadrupole_coupling_size_MHz": 26.4, "highest_NQR_line_MHz": 13.2}, "Ga2": {"Vzz_1e21_V_per_m2": -1.1, "asymmetry": 0.38, "isotope": "69Ga", "quadrupole_coupling_size_MHz": 4.53, "highest_NQR_line_MHz": 2.32}}}, "ground_state": {"method": "r²SCAN", "program": "dft", "energy_above_hull_meV_per_atom": 34, "magnetic_order": "none"}, "notes_on_the_results": {"notes": ["Among the atoms of Cu, Vzz lies along 2 different directions.", "By Löwdin's projections, Cu's d orbitals hold 9.69 electrons, and dxy + dx²−y² − (dxz + dyz)/2 − dz² is +0.02, with z along the axis of Vzz. These counts move charge from anions to cations, so they compare only between sites with like neighbours, and to about 0.03 electron. A positive imbalance makes Vzz more positive, but uneven p orbitals, which aren't counted, often outweigh it.", "At Y1, Y2, Ga1 and Ga2, a coarser mesh of k-points may change the gradient by up to a quarter, or by 0.04 × 10²¹ V/m² where it is small."]}, "run_times": {"this_property": ["r²SCAN single point with electric field gradients, 2 runs (14 atoms): 19 s (360 k-points) and 35 s (750 k-points) on 16 vCPUs (AMD EPYC).", "r²SCAN single point (14 atoms, 360 k-points): 22 s on 16 vCPUs (AMD EPYC).", "Together these used 20 vCPU-minutes."]}}